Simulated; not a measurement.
{"formula": "K3Bi", "space_group": "P6_3cm", "property": "relaxed structure and formation energy", "method": {"name": "r²SCAN+rVV10", "program": "dft"}, "notes": ["The values with spin–orbit coupling rest on a further run, with no atom moved. All the others leave it out.", "The hull is built from a list of measured and predicted phases of these elements, in the same method. Most of those were relaxed by a learned potential and then loosely by DFT, which in a few left the potential's cell as it was.", "Without spin–orbit coupling, which lowers free atoms of Tl, Pb, Bi and Po, the cohesive energy is too high.", "A label such as K1 counts that element's sites, in the structure's order.", "The formation energy is relative to bcc K and rhombohedral Bi.", "Its two gaps alone don't show whether spin–orbit coupling has inverted the bands.", "Without spin–orbit coupling, the gap in r²SCAN+rVV10 of a compound of Pb, Bi or Po can be far wider than the real one, as it is in PbTe and Bi₂Te₃.", "With spin–orbit coupling a gap in r²SCAN+rVV10 is usually too narrow, unless the bands are inverted, so it needn't be nearer the real one than the gap without."], "caution": "Some of these results are doubtful; see the notes after them.", "values": {"formation_energy_eV_per_atom": -0.508, "energy_above_hull_meV_per_atom": 0, "cohesive_energy_eV_per_atom": 1.84, "band_gap_eV": 0.43, "gap_is_direct": false, "least_direct_gap_eV": 0.45, "density_g_per_cm3": 3.08, "volume_Å3_per_atom": 44.01, "magnetic_order": "none", "formation_energy_with_spin_orbit_eV_per_atom": -0.5, "band_gap_with_spin_orbit_eV": 0.06, "least_direct_gap_with_spin_orbit_eV": 0.06, "dimensions_of_bonding": 3, "is_polar": true, "nearest_neighbours_Å": {"K–Bi": 3.55}, "neighbours": {"K1": "3 Bi at 3.55 Å and 9 K (6 at 4.00 and 3 at 4.51 Å)", "K2": "3 Bi at 3.56 Å and 6 K (3 at 3.99 and 3 at 4.00 Å)", "K3": "4 Bi (1 at 3.62, 2 at 3.84 and 1 at 4.24 Å) and 8 K (7 at 3.65 to 4.00 and 1 at 4.51 Å)", "K4": "4 Bi (1 at 3.63, 1 at 3.78 and 2 at 4.07 Å) and 7 K (1 at 3.65, 2 at 3.98 and 4 at 4.00 Å)", "Bi": "11 K at 3.55 to 4.24 Å"}, "lowest_mixture_of_other_formulas": [{"formula": "K5Bi2", "space_group": "R-3m", "share_of_atoms": 0.875, "formation_energy_eV_per_atom": -0.452, "structure_is_from": "Alexandria"}, {"formula": "K", "share_of_atoms": 0.125}], "energy_above_that_mixture_meV_per_atom": -112}, "measured": ["Measured on K3Bi (hexagonal, P63/mmc): density 2.98 g/cm³ (calculated density).", "Measured on K3Bi (P63/mmc): density 2.98 g/cm³.", "Measured on K3Bi (P63/mmc): formation enthalpy -226.4 kJ/mol, or -0.5866 eV/atom.", "Measured on K3Bi (P63/mmc): formation enthalpy -226.4 kJ/mol.", "Measured on BiK3 (P63/mmc): formation enthalpy -226.5 kJ/mol.", "Measured on K3Bi (P63/mmc): volume 45.17 Å³/atom (diffraction)."], "structure": {"cell": {"a": 10.608, "c": 10.839}, "sites": [["K", "2a", 0, 0, 0], ["K", "4b", "1/3", "2/3", 0.0715], ["K", "6c", 0.3076, 0, 0.2129], ["K", "6c", 0.3562, 0, 0.88], ["Bi", "6c", 0.331, 0, 0.5464]], "relaxed_in": "r²SCAN+rVV10", "before_relaxation": {"source": "a calculated one from the Materials Project", "space_group": "P6_3cm", "cell": {"a": 10.721, "c": 10.975}, "sites": [["K", "2a", 0, 0, 0], ["K", "4b", "1/3", "2/3", 0.0539], ["K", "6c", 0.3109, 0, 0.2022], ["K", "6c", 0.3537, 0, 0.8666], ["Bi", "6c", 0.3318, 0, 0.5343]]}}, "notes_on_the_results": {"notes": ["DFT reaches this structure both by itself and after a learned potential has taken the relaxation's first steps. No distortion of lower symmetry was looked for, except any that an order of spins or orbitals brings, so the crystal may be unstable against one.", "With a gap as narrow as this crystal's, r²SCAN+rVV10 can put the wrong valley lowest, as it does in Ge.", "Another structure of this formula, a measured one (COD 1010295) in space group P6_3/mmc, lies 1 meV per atom above the crystal, which counts as a tie, and its volume is about 2% larger.", "No moments survive from a start with parallel spins.", "The band gap is indirect, from A to Γ. At their nearest, the two edges' k-points lie 0.29 Å⁻¹ apart. The least direct gap lies at Γ."], "on_the_method": {"known_error": "On compounds with a large volume per atom in our tests, it missed measured formation enthalpies by 0.06 eV per atom and volumes by 1.7% on average. Its competing phases and elements may have used any of our builds. Put on one zero, their energies agreed within 0.13 meV per atom in nine of ten, but about one magnetic run in fifty ended in another state."}}, "run_times": {"relaxation_and_ground_state": ["The learned potential PET-MAD, first guess at the structure, which DFT may not use (24 atoms): 16 s on 4 vCPUs (AMD EPYC).", "r²SCAN+rVV10 single point, 2 runs (24 atoms, spin-polarised): 20 s (18 k-points) and 23 s (3×3×3 k-mesh) on 16 vCPUs (AMD EPYC).", "r²SCAN+rVV10 single point (24 atoms, 3×3×3 k-mesh): 28 s on 4 vCPUs (AMD EPYC).", "r²SCAN+rVV10 relaxation, 3 runs (24 atoms): from 21 s (4×4×4 k-mesh, 2 steps) to 31 s (3×3×3 k-mesh, 7 steps) on 16 vCPUs (AMD EPYC), summing to 74 s.", "r²SCAN+rVV10 single point with band energies, 2 runs (24 atoms, 3×3×3 k-mesh): 38 s (bands at 39 k-points) and 38 s (bands at 31 k-points) on 16 vCPUs (AMD EPYC).", "r²SCAN+rVV10+SOC single point with band energies, 2 runs (24 atoms, 3×3×3 k-mesh): 43 s (with a search for the band edges over many further k-points) and 53 s (bands at 9 k-points) on 16 vCPUs (AMD EPYC).", "Together these used 80 vCPU-minutes."]}}